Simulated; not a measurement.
{"formula": "CsHgMoCl6", "space_group": "P312", "property": "magnetic ground state among collinear orders", "method": {"name": "r²SCAN+U+rVV10 (U = 2.7 eV on Mo)", "program": "dft", "known_error": "On oxides and halides with a U in our tests, it told rightly whether a magnet has a net moment or is an antiferromagnet in 158 of 184, missed measured ordered moments by 0.3 μB on average, and gave an order to 10 of 11 that really have none. Its competing phases and elements may have used any of our builds. Put on one zero, their energies agreed within 0.13 meV per atom in nine of ten, but about one magnetic run in fifty ended in another state."}, "notes": ["The moments are spins alone, and a site's is that within a sphere whose radius is about 0.4 of its atom's shortest bond. That holds only a third to three quarters of a 4d or 5d ion's spin.", "The values with spin–orbit coupling rest on a further run, with no atom moved and the spins started along c. All the others leave it out.", "The nearest spins form triangles, whose three spins can't all be opposed. So a non-collinear order, which this search leaves out, may be lower."], "caution": "Some of these results are doubtful; see the notes after them.", "structure": {"cell": {"a": 6.667, "c": 7.716}, "sites": [["Cs", "1a", 0, 0, 0], ["Hg", "1d", "1/3", "2/3", 0.5], ["Mo", "1f", "2/3", "1/3", 0.5], ["Cl", "6l", 0.3747, 0.0237, 0.6871]], "relaxed_in": "r²SCAN+U+rVV10 (U = 2.7 eV on Mo)", "starting_structure": "a calculated one from the Alexandria database"}, "values": {"magnetic_order": "antiferromagnetic", "kind_of_order_is_decided_in_this_method": true, "net_moment_μB_per_formula_unit": 0.0, "site_moments_μB": {"Mo": [2.15, -2.15]}, "with_spin_orbit": {"sizes_of_spin_moments_μB": {"Mo": 2.14}}, "without_it_on_the_same_k_points": {"sizes_of_spin_moments_μB": {"Mo": 2.15}}, "list_of_orders": [{"order": "spins opposed in 2/3 of the Mo–Mo pairs at 6.67 Å and all at 7.72 Å", "energy_meV_per_magnetic_atom": -5.9}, {"order": "the ground state's order (spins opposed in 2/3 of the Mo–Mo pairs at 6.67 Å and none at 7.72 Å)", "energy_meV_per_magnetic_atom": -5.9}, {"order": "spins opposed in none of the Mo–Mo pairs at 6.67 Å and all at 7.72 Å", "energy_meV_per_magnetic_atom": 0.0}, {"order": "parallel spins", "energy_meV_per_magnetic_atom": 0}]}, "ground_state": {"method": "r²SCAN+U+rVV10", "program": "dft", "energy_above_hull_meV_per_atom": 46}, "notes_on_the_results": {"notes": ["By their coarse meshes of k-points, the list's energies can be several meV off.", "Spins are opposed in 2/3 of the Mo–Mo pairs at 6.67 Å and in none at 7.72 Å. The spins form alternating (100) layers, 5.8 Å apart. With its spins parallel, the net moment is 3.00 μB per formula unit, which counts the spin outside the spheres too.", "This is the lowest state found from five collinear starts. The list's distances and energies, per Mo, are from rougher runs with fewer k-points, on the structure relaxed from parallel spins. With the full k-points, and relaxed only where that promised a gain, this state lies 5.9 meV per Mo below parallel spins. Relaxing this order promised next to no gain, so its structure is the one to which the parallel start relaxed. The list leaves out the state without moments, which lies at +2798.", "The gap in r²SCAN+U+rVV10 may be too narrow, but a U on Mo or W can also open a gap in a crystal that is really a metal."]}}